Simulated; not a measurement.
{"formula": "Sr5Ag2Sn", "space_group": "I4/mcm", "property": "relaxed structure and formation energy", "method": {"name": "r²SCAN", "program": "dft", "known_error": "On alloys and other crystals with few anions or none in our tests, it missed measured formation enthalpies by 0.05 eV per atom and volumes by 1.5% on average. Its competing phases and elements may have used any of our builds. Put on one zero, their energies agreed within 0.13 meV per atom in nine of ten, but about one magnetic run in fifty ended in another state."}, "notes": ["A learned potential took the relaxation's first steps, and DFT finished it. No distortion of lower symmetry was looked for, except any that an order of spins or orbitals brings, so the crystal may be unstable against one.", "The values with spin–orbit coupling rest on a further run, with no atom moved. All the others leave it out.", "The hull is built from a list of measured and predicted phases of these elements, in the same method. Most of those were relaxed by a learned potential and then loosely by DFT, which in a few left the potential's cell as it was.", "In our tests the cohesive energies of 22 transition metals missed by 0.4 eV per atom on average, and a compound carries its elements' errors in proportion.", "The states at the Fermi level are averaged over about 0.1 eV.", "A label such as Sr1 counts that element's sites, in the structure's order.", "The formation energy is relative to fcc Sr (ferromagnetic in r²SCAN, unlike the real metal; the moments lower that metal by about 8 meV per Sr atom), fcc Ag and grey Sn.", "Our list of phases has no other structure of this formula, so none was compared.", "r²SCAN puts grey tin, the reference for Sn, about 0.1 eV per atom too far below white tin, the metal (against the real difference in Mehl et al., arXiv:2010.07168). So a metal's formation energy can be about 0.1 eV too high for each Sn atom, as our fit to measured intermetallics also finds, with a wide scatter. That changes its energy above the hull only where elemental Sn is a competing phase."], "structure": {"cell": {"a": 8.533, "c": 15.897}, "sites": [["Sr", "4c", 0, 0, 0], ["Sr", "16l", 0.1757, 0.6757, 0.1432], ["Ag", "8h", 0.3845, 0.8845, 0], ["Sn", "4a", 0, 0, 0.25]], "relaxed_in": "r²SCAN", "before_relaxation": {"source": "a calculated one from the Alexandria database", "space_group": "I4/mcm", "cell": {"a": 8.574, "c": 15.883}, "sites": [["Sr", "4c", 0, 0, 0], ["Sr", "16l", 0.1727, 0.6727, 0.1436], ["Ag", "8h", 0.3809, 0.8809, 0], ["Sn", "4a", 0, 0, 0.25]]}}, "values": {"formation_energy_eV_per_atom": -0.405, "energy_above_hull_meV_per_atom": 25, "cohesive_energy_eV_per_atom": 2.65, "band_gap_eV": 0.0, "states_at_fermi_level_per_eV_per_atom": 0.5, "unenhanced_sommerfeld_coefficient_mJ_per_K2_per_mol_of_atoms": 1.19, "density_g_per_cm3": 4.43, "volume_Å3_per_atom": 36.17, "magnetic_order": "none", "formation_energy_with_spin_orbit_eV_per_atom": -0.405, "band_gap_with_spin_orbit_eV": 0.0, "states_at_fermi_level_with_spin_orbit_per_eV_per_atom": 0.51, "dimensions_of_bonding": 3, "is_polar": false, "nearest_neighbours_Å": {"Ag–Ag": 2.79, "Sr–Ag": 3.4, "Sr–Sn": 3.58}, "neighbours": {"Sr1": "4 Ag at 3.43 Å, 8 Sr at 3.88 Å and 2 Sn at 3.97 Å", "Sr2": "3 Ag (1 at 3.40 and 2 at 3.41 Å), 2 Sn at 3.58 Å and 4 Sr (1 at 3.84, 2 at 3.88 and 1 at 4.24 Å)", "Ag": "1 Ag at 2.79 Å and 8 Sr (2 at 3.40, 4 at 3.41 and 2 at 3.43 Å)", "Sn": "10 Sr (8 at 3.58 and 2 at 3.97 Å)"}, "lowest_mixture_of_other_formulas": [{"formula": "Sr3Ag2", "space_group": "R-3", "share_of_atoms": 0.625, "formation_energy_eV_per_atom": -0.236, "structure_is_from": "the Materials Project"}, {"formula": "Sr2Sn", "space_group": "Pnma", "share_of_atoms": 0.375, "formation_energy_eV_per_atom": -0.753, "structure_is_from": "the Materials Project"}], "energy_above_that_mixture_meV_per_atom": 25}, "notes_on_the_results": {"notes": ["The relaxed crystal is itself among the listed phases, one from Alexandria.", "No moments survive from a start with parallel spins."]}, "run_times": {"relaxation_and_ground_state": ["The learned potential PET-MAD, first guess at the structure, which DFT may not use (16 atoms): 15 s on 4 vCPUs (AMD EPYC).", "r²SCAN single point, 2 runs (16 atoms): 20 s (75 k-points, light settings) and 40 s (16 k-points, spin-polarised) on 4 vCPUs (AMD EPYC).", "r²SCAN single point (16 atoms, 75 k-points, spin-polarised, light settings): 11 s on 16 vCPUs (AMD EPYC).", "r²SCAN relaxation, 2 runs (16 atoms): 15 s (75 k-points, 5 steps) and 15 s (144 k-points, 2 steps) on 16 vCPUs (AMD EPYC).", "r²SCAN single point with band energies (16 atoms, 75 k-points, bands at 61 k-points): 17 s on 16 vCPUs (Intel Xeon).", "r²SCAN single point with density of states (16 atoms, 32 k-points, 256-point k-mesh for the density of states): 11 s on 16 vCPUs (AMD EPYC).", "r²SCAN+SOC single point with density of states (16 atoms, 32 k-points, 256-point k-mesh for the density of states): 46 s on 16 vCPUs (AMD EPYC).", "Together these used 36 vCPU-minutes."]}}